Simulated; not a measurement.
{"formula": "Na3Mg2MoO6", "space_group": "C2/m", "property": "a calculation that gave no result", "of": {"calculation": "magnetocrystalline anisotropy", "settings": {"functional": "r2SCAN", "self-consistent": false}}, "method": {"name": "magnetocrystalline anisotropy, for the crystal as relaxed in r²SCAN+U (U = 2.7 eV on Mo)", "program": "dft"}, "notes": ["The remaining notes are on the crystal's structure and ground state.", "The gap in r²SCAN+U may be too narrow, but a U on Mo or W can also open a gap in a crystal that is really a metal.", "r²SCAN+U can choose the wrong magnetic order, or give one to a crystal that really has none.", "A U can give moments to a compound with one d electron that really has none, as it does the metal SrVO₃, and VO₂, whose ions really pair."], "structure": {"cell": {"a": 5.252, "b": 9.266, "c": 5.607, "beta": 108.03}, "sites": [["Na", "2a", 0, 0, 0], ["Na", "4g", 0, 0.3266, 0], ["Mg", "4h", 0, 0.1709, 0.5], ["Mo", "2d", 0, 0.5, 0.5], ["O", "4i", 0.2575, 0, 0.6977], ["O", "8j", 0.2291, 0.3397, 0.7053]], "relaxed_in": "r²SCAN+U (U = 2.7 eV on Mo)", "starting_structure": "a calculated one from the Alexandria database"}, "ground_state": {"method": "r²SCAN+U", "program": "dft", "energy_above_hull_meV_per_atom": 12, "magnetic_order": "antiferromagnetic"}, "notes_on_the_results": {"notes": ["The anisotropy is not settled, since second variation couldn't be solved, and self-consistent runs alone aren't made for an order of so low a symmetry. The finest k-mesh has 75 points, with a smearing of 0.05 eV."]}, "run_times": {"this_calculation": ["r²SCAN single point with force-theorem magnetic anisotropy, stopped by an error (24 atoms, 45 k-points, spin-polarised): 14 s on 16 vCPUs (AMD EPYC).", "r²SCAN single point, 2 runs (24 atoms, spin-polarised): 9 s (45 k-points) and 9 s (75 k-points) on 16 vCPUs (AMD EPYC).", "pymatgen, Ewald sums of magnetic dipoles: 1 s on 4 vCPUs (AMD EPYC).", "Together these used 8.6 vCPU-minutes."]}}